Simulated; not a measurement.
{"formula": "Zr6In2N", "space_group": "Fm-3m", "property": "plasma frequency and Fermi velocity", "method": {"name": "r²SCAN", "program": "The DFT code and BoltzTraP2 26.3.1", "known_error": "In our tests on 28 metals, its plasma frequencies missed the measured ones by 13% in the median and were mostly too high, most of all in the magnets Fe and FeSn, at 1.7 and 2.6 times the measured."}, "notes": ["BoltzTraP2 interpolated the bands from 286 irreducible k-points. The sums over the Fermi surface are at 300 K, without spin–orbit coupling. The plasma frequency is Drude's, unscreened. All electrons are taken to have one mean free path λ, which isn't calculated. Correlations that make electrons heavier are left out.", "These are the figures of the magnetic order that is given, and can change much with that order."], "caution": "The crystal's structure or ground state is in some doubt; see the notes after the results.", "values": {"plasma_frequency_eV": 1.96, "rms_fermi_velocity_1e5_m_per_s": 1.88, "resistivity_times_mean_free_path_1e-16_ohm_m2": 26.5, "spin_polarisation_of_current_percent": -78}, "structure": {"cell": {"a": 9.006}, "sites": [["Zr", "24e", 0.2526, 0, 0], ["In", "8c", 0.25, 0.25, 0.25], ["N", "4a", 0, 0, 0]], "relaxed_in": "r²SCAN", "starting_structure": "a calculated one from the Alexandria database"}, "ground_state": {"method": "r²SCAN", "program": "dft", "energy_above_hull_meV_per_atom": 79, "magnetic_order": "ferromagnetic", "kind_of_order_is_decided_in_this_method": false}, "notes_on_the_results": {"notes": ["The mean plasma frequency is 0.65 eV for the majority spin and 1.85 eV for the minority spin, which add in squares. In these sums the two spins have 0.08 and 0.77 states per eV and atom, with root-mean-square velocities of 2.06 and 1.86 × 10⁵ m/s. With one relaxation time, the current's spin polarisation is 78%, in favour of the minority spin.", "The remaining notes are on the crystal's structure and ground state.", "The magnetic order is undecided, since the lowest states are too close to rank with confidence. DFT often gives a metal weak moments that the real one lacks, so this one's may not be real."]}, "run_times": {"this_property": ["r²SCAN single point with band energies (9 atoms, 8×8×8 k-mesh, bands at 22 k-points, spin-polarised): 20 s on 4 vCPUs (AMD EPYC).", "r²SCAN single point with band energies, 6 runs (9 atoms, 8×8×8 k-mesh, spin-polarised): from 10 s (bands at 56 k-points) to 31 s (bands at 320 k-points) on 16 vCPUs (AMD EPYC), summing to 1.9 min.", "BoltzTraP2, band interpolation and Boltzmann transport, 4 runs (9 atoms, 11 bands): from 5 s (22 irreducible k-points) to 7 s (286 irreducible k-points) on 4 vCPUs (Intel Xeon), summing to 23 s.", "Together these used 33 vCPU-minutes."]}}